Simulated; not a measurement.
{"formula": "Mg4NiCu", "space_group": "P4/mcc", "property": "orbital make-up of the electronic states", "method": {"name": "r²SCAN, with Löwdin's projections of the states", "program": "our DFT code", "known_error": "In our tests on 61 crystals, our DFT code and VASP agreed within 0.05 eV on a centre and 1 point on a share nine times in ten, but another choice of orbitals often changes a share by 10 to 60% of itself, and typically moves a centre by 0.1 eV, or by 0.3 for an early metal's d and 0.7 for a metal's p."}, "notes": ["Our DFT code projects the states on free atoms' orbitals, made orthogonal by Löwdin's method, and our own script averages over energy, so counts and shares are approximate.", "A shell's centre is the mean energy of the middle 80% of its filled states, over all its element's atoms, and its marks are the means around their 10% and 90% points. Its count includes its share of the bonds, so a formally empty shell has one too.", "Energies are from the Fermi level, and states are counted down to −12 eV. A shell may have gaps between its marks, so its centre is a mean and needn't be a level. Weight in a distant band can pull a mark far out, and the centre too.", "Densities of states are of both spins, and are converged to about 5%, except beside narrow peaks and in dips. Those at the Fermi level are averaged over about 0.1 eV, so beside a steep edge they take in its tail."], "caution": "Some of these results are doubtful; see the notes after them.", "structure": {"cell": {"a": 6.299, "c": 5.241}, "sites": [["Mg", "8m", 0.1648, 0.321, 0], ["Ni", "2a", 0, 0, 0.25], ["Cu", "2c", 0.5, 0.5, 0.25]], "relaxed_in": "r²SCAN", "starting_structure": "a calculated one from the Alexandria database"}, "values": {"filled_shells": {"Ni 3d": {"electrons_per_atom": 9.1, "centre_eV": -1.61, "lower_mark_eV": -2.5, "upper_mark_eV": -0.8}, "Cu 3d": {"electrons_per_atom": 9.9, "centre_eV": -3.3, "lower_mark_eV": -3.9, "upper_mark_eV": -2.6}}, "states_at_the_fermi_level_per_eV_per_atom": 0.41, "mean_states_per_eV_per_atom_in_ranges_from_the_fermi_level": {"−1.5 to 0 eV": 0.74, "−0.3 to 0 eV": 0.4, "0 to 0.3 eV": 0.39, "0 to 1.5 eV": 0.34}, "shares_at_the_fermi_level_percent": {"Ni 3d": 17, "Cu 3d": 2, "the rest": 80}, "states_at_the_fermi_level_per_eV_per_atom_of_its_element": {"Ni 3d": 0.43, "Cu 3d": 0.059}}, "ground_state": {"method": "r²SCAN", "program": "our DFT code", "energy_above_hull_meV_per_atom": 11, "magnetic_order": "none"}, "notes_on_the_results": {"notes": ["Within 1.5 eV of the Fermi level the density of states, per eV and atom and averaged over about 0.1 eV, is highest (1.18) at −1.10 eV. It stays above half of that from −2.93 to −0.63 eV, which reaches beyond those 1.5 eV. Within 1.5 eV of the Fermi level it is lowest (0.29) at +0.80 eV.", "The rest of the states lies in shells that aren't named, such as most elements' outer s, or in no orbital, as between the atoms. At the Fermi level it is so large that the named shells are a poor description. Most metals' empty p shells aren't projected on, so their neighbours' counts and shares take in part of that weight.", "The remaining notes are on the crystal's structure and ground state.", "The crystal lies 11 meV per atom above another structure of this formula, one from the Materials Project in space group P6_222."]}, "run_times": {"this_property": ["Our DFT code, r²SCAN single point with density of states (12 atoms, 252 k-points, 1,573-point k-mesh for the density of states): 21 s on 16 vCPUs (AMD EPYC)."]}}